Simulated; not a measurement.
{"formula": "SrLaPd2", "space_group": "Amm2", "property": "optical response and colour of a metal", "method": {"name": "r²SCAN", "program": "dft", "known_error": "In our tests on 21 metals, its reflectance near 633 nm missed the measured one by 4 percentage points in the median, but by 19 to 28 in copper, TiN and AuAl₂, and in an earlier test by 38 in VN."}, "notes": ["The spectrum is that of independent particles, without local fields or spin–orbit coupling. The free electrons' damping isn't calculated, but taken as 0.1 eV. The transitions between bands are smeared by 0.1 eV, and their lifetimes, which would smooth peaks and dips, are left out.", "A reflectance is a flat surface's at normal incidence, and the colour is that of its mirror reflection in daylight. They and ε are means over polarisations. The film is free-standing and has that mean ε, and the sunlight is AM1.5G. The sphere is far smaller than the wavelength, and a value for a range is a mean over photon energy.", "r²SCAN misplaces the f levels of La, so the transitions from or to them are unreliable.", "The lowest plasmon is taken as the first energy at which ε₁ rises through zero with an ε₂ under 2, or under 5 if that zero is sharp. The strongest peak of energy loss can lie far higher. Over 8 eV ε₁ often grazes zero, so the plasmon can be many eV wide, and another zero could have counted. Its energy hasn't been tested against measurement."], "structure": {"cell": {"a": 4.565, "b": 4.048, "c": 11.432}, "sites": [["Sr", "2a", 0, 0, 0], ["La", "2b", 0.5, 0, 0.2703], ["Pd", "2a", 0, 0, 0.7239], ["Pd", "2b", 0.5, 0, 0.567]], "relaxed_in": "r²SCAN", "starting_structure": "a calculated one from the Open Quantum Materials Database"}, "values": {"unscreened_plasma_energy_of_free_electrons_eV": 3.95, "least_unscreened_plasma_energy_over_polarisations_eV": 3.4, "polarisation_of_plasmon_and_onset": "along a", "lowest_plasmon_eV": 9.93, "interband_onset_eV": null, "reflectance_percent": {"450 nm": 44, "550 nm": 42, "633 nm": 46, "650 nm": 47}, "permittivity_at_633_nm": {"ε1": 0.21, "ε2": 12}, "interband_ε2": {"0.5 eV": 40, "0.75 eV": 17, "1 eV": 12, "1.25 eV": 19, "1.5 eV": 17, "2 eV": 12, "3 eV": 11, "5 eV": 5.3}, "colour_CIELAB": {"L*": 72, "a*": 3, "b*": 0, "C*": 3}, "sunlight_absorbed_by_an_opaque_piece_percent": 50, "daylight_through_a_10_nm_film_percent": 37, "width_of_hyperbolic_range_eV": 0.0, "absorption_of_a_small_sphere_in_water_um2_per_um3": {"400 to 700 nm": 19, "700 to 1350 nm": 7.9}, "mean_interband_ε2_from_800_to_2500_nm": 19}, "ground_state": {"method": "r²SCAN", "program": "dft", "energy_above_hull_meV_per_atom": 28, "magnetic_order": "none"}, "notes_on_the_results": {"notes": ["The free electrons' plasma energy is 3.95 eV (4.4 along a, 4.0 along b and 3.4 along c). The plasmon is given for light polarised along a, where the crystal conducts best. That polarisation's ε₁ first rises through zero at 1.03 eV, but with an ε₂ of 19 that is too damped to count as a plasmon. The lowest zero that is sharp, or has little loss, is the plasmon at 9.93 eV.", "Up to 8 eV, the mean ε₂ of the transitions between bands has local peaks of 44 at 0.4 eV and 19 at 1.3 eV. For light polarised along a, the ε₂ of the transitions between bands is already over 1 at 0.3 eV, the lowest energy that is looked at, so no onset is given. A clear window, in which it stays under 1 just above the plasmon, is looked for only where the plasmon lies under 5 eV.", "At 633 nm, by axis, ε is −3.2 + 12i along a, 2.0 + 12i along b and 1.8 + 13i along c. Depending on the polarisation, it reflects 52% along a, 42% along b and 44% along c, a contrast of 9 points by the unrounded values.", "The absorption of a small sphere of it in water has no strong, clear peak between 0.5 and 5 eV, but rises to 98 μm² per μm³ by 5 eV. The sphere's plasmon needs ε₁ near −3.5 and a small ε₂.", "From 1.18 eV to 2.87 eV, ε₁ is negative for one polarisation and positive for another, and that is the widest of several such stretches. But to count as hyperbolic it has to be larger in size than ε₂ in both, and no such range is 0.05 eV wide. Within that stretch it comes nearest at 1.38 eV, where ε is −5.9 + 23i along a, 4.2 + 17i along b and 2.9 + 17i along c.", "The remaining notes are on the crystal's structure and ground state.", "The crystal lies 28 meV per atom above another structure of this formula, one built by analogy with a form of LaThPd₂, in space group P2_1/m."]}, "run_times": {"this_property": ["r²SCAN single point with independent-particle optics (4 atoms, 576 k-points, 87 bands, k·p interpolation between the k-points): 3.1 min on 4 vCPUs (Intel Xeon)."]}}